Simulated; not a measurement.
{"formula": "TaNb3Se6", "space_group": "P6_322", "property": "relaxed structure and formation energy", "method": {"name": "r²SCAN", "program": "dft", "known_error": "On compounds other than oxides and halides in our tests, it missed measured formation enthalpies by 0.06 eV per atom and volumes by 1.6% on average. Its competing phases and elements may have used any of our builds. Put on one zero, their energies agreed within 0.13 meV per atom in nine of ten, but about one magnetic run in fifty ended in another state."}, "notes": ["A learned potential took the relaxation's first steps, and DFT finished it. No distortion of lower symmetry was looked for, except any that an order of spins or orbitals brings, so the crystal may be unstable against one.", "The values with spin–orbit coupling rest on a further run, with no atom moved and the spins started along c. All the others leave it out.", "The hull is built from a list of measured and predicted phases of these elements, in the same method. Most of those were relaxed by a learned potential and then loosely by DFT, which in a few left the potential's cell as it was.", "In our tests the cohesive energies of 22 transition metals missed by 0.4 eV per atom on average, and a compound carries its elements' errors in proportion.", "A label such as Nb1 counts that element's sites, in the structure's order.", "The formation energy is relative to bcc Ta, bcc Nb and trigonal Se.", "Our list of phases has no other structure of this formula, so none was compared.", "The magnetic orders were compared without spin–orbit coupling, which is strong on Ta, and can change which is lowest.", "r²SCAN can choose the wrong magnetic order, or give one to a crystal that really has none."], "caution": "Some of these results are doubtful; see the notes after them.", "structure": {"cell": {"a": 6.065, "c": 13.114}, "sites": [["Ta", "2c", "1/3", "2/3", 0.25], ["Nb", "2a", 0, 0, 0], ["Nb", "4f", "1/3", "2/3", -0.0004], ["Se", "12i", 0.0031, 0.3329, 0.8732]], "relaxed_in": "r²SCAN", "before_relaxation": {"source": "a guess, made by putting other elements into another crystal's structure, and relaxing or resizing it with learned potentials", "space_group": "P6_322", "cell": {"a": 6.061, "c": 12.935}, "sites": [["Ta", "2c", "1/3", "2/3", 0.25], ["Nb", "2a", 0, 0, 0], ["Nb", "4f", "1/3", "2/3", 0.0012], ["Se", "12i", 0.0056, 0.3338, 0.8707]]}}, "values": {"formation_energy_eV_per_atom": -0.96, "energy_above_hull_meV_per_atom": 42, "cohesive_energy_eV_per_atom": 5.2, "band_gap_eV": 0.29, "gap_is_direct": false, "least_direct_gap_eV": 0.59, "density_g_per_cm3": 7.42, "volume_Å3_per_atom": 20.89, "magnetic_order": "antiferromagnetic", "kind_of_order_is_decided_in_this_method": true, "net_moment_μB_per_formula_unit": 0.0, "formation_energy_with_spin_orbit_eV_per_atom": -0.957, "band_gap_with_spin_orbit_eV": 0.2, "dimensions_of_bonding": 3, "is_polar": false, "nearest_neighbours_Å": {"Ta–Se": 2.6, "Nb–Se": 2.61}, "neighbours": {"Ta": "6 Se at 2.60 Å and 2 Nb at 3.28 Å [TaSe₆ octahedron, angles 86 to 95°]", "Nb1": "6 Se at 2.61 Å and 6 Nb at 3.50 Å [NbSe₆ trigonal prism]", "Nb2": "6 Se (3 at 2.61 and 3 at 2.64 Å), 1 Ta at 3.28 Å and 6 Nb at 3.50 Å [NbSe₆ trigonal prism]", "Se": "1 Ta at 2.60 Å and 3 Nb (2 at 2.61 and 1 at 2.64 Å)"}, "lowest_mixture_of_other_formulas": [{"formula": "Nb3Se4", "space_group": "P6_3/m", "share_of_atoms": 0.7, "formation_energy_eV_per_atom": -1.028, "structure_is_from": "the Materials Project"}, {"formula": "TaSe2", "space_group": "R3m", "share_of_atoms": 0.3, "formation_energy_eV_per_atom": -0.939, "structure_is_from": "the Materials Project"}], "energy_above_that_mixture_meV_per_atom": 42}, "notes_on_the_results": {"notes": ["Through its 6 Se, Ta shares faces with 2 Nb, and corners with 12 Nb. Through its 6 Se, Nb1 shares edges with 6 Nb, and corners with 6 Ta. Through its 6 Se, Nb2 shares a face with 1 Ta, edges with 6 Nb, and corners with 3 Ta.", "The relaxed crystal is itself among the listed phases, one built by analogy with a form of Nb₃VSe₆.", "The band gap is indirect, from Γ to M. The least direct gap lies at a point near k = (0, 0, 0.08). Here k is in the reciprocal axes of the conventional cell.", "Calculated moments can open a gap as narrow as this crystal's in one that is really a metal, as r²SCAN's do in TaSe₂, though a real gap may also be wider."]}, "run_times": {"relaxation_and_ground_state": ["The learned potential PET-MAD, first guess at the structure, which DFT may not use (20 atoms): 8 s on 4 vCPUs (AMD EPYC).", "r²SCAN single point, 4 runs (20 atoms, 32 k-points): from 19 s (light settings) to 38 s (spin-polarised) on 4 vCPUs (Intel Xeon), summing to 2.0 min.", "r²SCAN single point, 7 runs (spin-polarised): from 7 s to 51 s (both of those: 40 atoms, 16 k-points, light settings) on 16 vCPUs, summing to 3.8 min.", "r²SCAN relaxation (20 atoms, 75 k-points, spin-polarised, 6 steps): 16 s on 16 vCPUs (AMD EPYC).", "r²SCAN single point with band energies, 4 runs (20 atoms, spin-polarised): from 18 s (32 k-points, bands at 10 k-points) to 76 s (108 k-points, bands at 29 k-points) on 16 vCPUs, summing to 3.2 min.", "r²SCAN+SOC single point with band energies (20 atoms, 32 k-points, bands at 10 k-points): 1.7 min on 16 vCPUs (Intel Xeon).", "Together these used 2.5 vCPU-hours."]}}